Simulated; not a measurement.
{"formula": "C2H6AlBr3Te", "space_group": "Pbcm", "property": "refractive index and optical absorption", "method": {"name": "r²SCAN+rVV10 by independent particles, moved to HSE06's gap, without excitons, local fields, phonons or spin–orbit coupling", "program": "dft", "known_error": "In our tests on three crystals of molecules or rare-gas atoms the refractive index was 6 to 9% too high, partly because their relaxed cells are denser than the measured ones."}, "notes": ["If p, d or f levels of Te form a band edge, spin–orbit coupling mixes them, which can brighten a weak or forbidden transition, though not one that parity forbids, and can shrink the spread between polarisations.", "The onsets rest on HSE06's gap, which is too narrow in such crystals, and leave out excitons, which lower a real edge and so take back much of that error, or reverse it. In our two tests, that gap lay 0.3 and 0.4 eV above the measured edge of absorption.", "Coordinates of k are in the reciprocal axes of the conventional cell.", "The remaining notes are on the crystal's structure and ground state.", "In a crystal of molecules, the gap in r²SCAN+rVV10 was typically 35 to 45% narrower than by G₀W₀ in our tests."], "values": {"refractive_index_at_long_wavelengths": 1.82, "electronic_permittivity": 3.3, "refractive_index_at_589_nm": 1.86, "refractive_index_at_589_nm_by_polarisation": {"along a": 1.85, "along b": 1.84, "along c": 1.88}, "birefringence_at_long_wavelengths": 0.048, "birefringence_at_589_nm": 0.047, "abbe_number": 29, "onset_of_direct_absorption_at_1_per_μm_eV": 4.8, "onset_above_band_gap_eV": 0.19, "onset_of_direct_absorption_at_10_per_μm_eV": 5.54, "direct_absorption_at_589_nm_per_μm": 0, "efficiency_of_an_ideal_solar_cell_0.5_μm_thick_by_direct_absorption_percent": 0.0}, "structure": {"cell": {"a": 6.525, "b": 13.326, "c": 10.545}, "sites": [["Al", "4d", 0.0405, 0.0536, 0.25], ["C", "8e", 0.3461, 0.6464, 0.6046], ["H", "8e", 0.2685, 0.6434, 0.5135], ["H", "8e", 0.4311, 0.7161, 0.6161], ["H", "8e", 0.4442, 0.5813, 0.6173], ["Te", "4d", 0.1181, 0.8547, 0.25], ["Br", "4d", 0.3097, 0.5721, 0.25], ["Br", "8e", 0.1822, 0.1179, 0.0677]], "relaxed_in": "r²SCAN+rVV10", "starting_structure": "a measured one from the Crystallography Open Database"}, "ground_state": {"method": "r²SCAN+rVV10", "program": "dft", "energy_above_hull_meV_per_atom": 56, "magnetic_order": "none"}, "notes_on_the_results": {"notes": ["Every transition is moved up by 0.67 eV, which makes the least direct gap 4.73 eV, as in HSE06. The band gap in HSE06 is 4.61 eV, and without phonons nothing is absorbed between the two.", "The transition across r²SCAN+rVV10's least direct gap, at a point near k = (0, 0, 0.37), is forbidden or nearly so: its Kane energy 2|p|²/m is under 0.01 eV. The first transition at that point whose mean Kane energy is 1 eV or more lies 0.10 eV higher.", "Some polarisation reaches 1 per μm at 4.77 eV, and at 5.14 eV all of them do, a spread of 0.37 eV. By axis, it is first reached at 5.07 eV along a, 4.77 eV along b and 5.14 eV along c.", "Up to 12 eV, the mean ε₂, smoothed by 0.1 eV, has peaks of 3.3 at 6.1 eV, 4.4 at 7.5 eV and 4.7 at 8.1 eV."]}, "run_times": {"this_property": ["HSE06 single point with band energies (52 atoms, 8 k-points, bands at 6 k-points): 38 s on 32 vCPUs (Intel Xeon).", "r²SCAN+rVV10 single point with independent-particle optics (52 atoms, 24 k-points, 12-point k-mesh for the optics, 290 bands, k·p interpolation between the k-points): 40 s on 16 vCPUs (AMD EPYC).", "r²SCAN+rVV10 single point with independent-particle optics (52 atoms, 24 k-points, 1 k-point for the optics, 98 empty bands): 53 s on 16 vCPUs (Intel Xeon).", "Together these used 45 vCPU-minutes."]}}